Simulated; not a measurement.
{"series": "The residual resistivity of Ru (hcp) with Zn on sites of Ru", "what_changes": "their number", "about": "These values are gathered from the members' own records, and the series may have further members that aren't given here. A pair of members is compared in the methods that have both. The methods disagree on it if two put it in opposite orders, each by more than any stated margin, and it's otherwise too close to tell if one is within that margin. Signs are counted likewise. A percentage is null where the mean size is within the margin. Agreement between methods doesn't show that they're right.", "quantities": [{"quantity": "the residual resistivity, in µΩ·cm", "methods_and_checks": ["The Kubo–Greenwood formula on plane-wave DFT in VASP, with our own extrapolation from an added scattering rate η to none, in three random supercells of about 200 sites, with their atoms at rest after relaxations by a learned potential and then PBEsol. The cells' scatter leaves a value unsure by several per cent or more, in all the methods alike, so close members' order is unsure. We didn't calculate whether a crystal would hold so much disorder. We compared about 680 of our results with about 3 defects for each 100 sites, in PBEsol, with the dilute limit by another method and program, which they needn't match exactly. In hosts with ample carriers, about 530 defects with no spin gave a median of 0.99 times that limit, with four fifths between 0.78 and 1.22 times, and all between 0.3 and 2.5. Another 70 weak scatterers, whose limit is under 5 µΩ·cm, gave 0.8 to 2.3 times, and 34 that were run with spin 0.2 to 1.9. In semimetals and other hosts with few carriers, 46 gave 0.1 to 3.3 times. That leaves out the cases that we call unresolved and ten whose guests lay in another place, and no larger amount was compared. The functionals share these errors, so their spread is no bound on them. This method narrowly passed its lab check on crystals. r²SCAN (or PBEsol, for three with moments) was off by a factor of 1.32 on average, where our limit for passing is 1.35, against the measured residual resistivities of 21 crystals with 2 to 26% of vacancies or solutes. It gave 0.6 to 1.3 times the measured value, but 3.5 times for one nitride whose perfect crystal is unstable. It put in the right order all ten pairs that differ only in amount, and whose measured values differ by over 20%. None had interstitials or exchanged atoms, and none was of NiAl, TiN, Ru, Mo, Rh or Ir."], "members": [{"member": "3.1 for each 100 of all its sites", "r²SCAN": 17.3, "PBEsol": 17.4, "LDA": 17.2}, {"member": "6.2 for each 100 of all its sites", "r²SCAN": 36.2, "PBEsol": 36.9, "LDA": 36.1}, {"member": "12.0 for each 100 of all its sites", "r²SCAN": 64.9, "PBEsol": 64.9, "LDA": 64.1}], "agreement": {"margin": 2.0, "all methods": {"on_each_member's_sign": {"agree": 3, "disagree": 0}, "on_each_pair's_order": {"agree": 3, "disagree": 0}}, "PBEsol against r²SCAN": {"on_each_member's_sign": {"agree": 3, "disagree": 0}, "on_each_pair's_order": {"agree": 3, "disagree": 0}, "mean_difference": 0.267, "mean_absolute_difference_as_percent_of_the_mean_size": 0.7, "mean_absolute_difference_in_changes_between_members_as_percent_of_their_mean_size": 1.5}, "LDA against r²SCAN": {"on_each_member's_sign": {"agree": 3, "disagree": 0}, "on_each_pair's_order": {"agree": 3, "disagree": 0}, "mean_difference": -0.333, "mean_absolute_difference_as_percent_of_the_mean_size": 0.8, "mean_absolute_difference_in_changes_between_members_as_percent_of_their_mean_size": 1.5}}}]}